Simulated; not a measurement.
{"formula": "Cu2MnGeTe2S2", "space_group": "Fmm2", "property": "band gap", "method": {"name": "HSE06, without phonons or spin–orbit coupling, but for the values that name the coupling", "program": "dft", "known_error": "In our tests on 44 magnetic insulators of 3d metals, HSE06 missed the measured gap, mostly an edge of absorption, by 0.7 eV on average, and was usually too wide."}, "notes": ["Whether the gap is direct is judged in the zone of the magnetic cell, which is twice as large as the crystal's primitive cell and folds its bands.", "HSE06 can hold up moments and open a false gap in a compound that is really a metal, as many with one d electron or a mixed valence are.", "That is with the moments along c, and is only an estimate, since a magnet's band edges may be other states in the two methods.", "The remaining notes are on the crystal's structure and ground state.", "r²SCAN can choose the wrong magnetic order, or give one to a crystal that really has none."], "values": {"band_gap_eV": 0.98, "gap_type": "direct", "least_direct_gap_eV": 0.98, "band_gap_with_spin_orbit_eV": 0.98}, "structure": {"cell": {"a": 8.095, "b": 8.122, "c": 11.183}, "sites": [["Cu", "8b", 0.25, 0.25, 0], ["Mn", "4a", 0, 0, 0.1909], ["Ge", "4a", 0, 0, 0.7198], ["Te", "8c", 0, 0.246, 0.3574], ["S", "8d", 0.2284, 0, 0.5955]], "relaxed_in": "r²SCAN", "starting_structure": "a calculated one from the Open Quantum Materials Database"}, "ground_state": {"method": "r²SCAN", "program": "dft", "energy_above_hull_meV_per_atom": 84, "band_gap_eV": 0.47, "band_gap_with_spin_orbit_eV": 0.47, "magnetic_order": "antiferromagnetic"}, "notes_on_the_results": {"notes": ["Spin–orbit coupling doesn't change the gap in r²SCAN on this structure, and so is taken not to change HSE06's."]}, "run_times": {"this_property": ["HSE06 single point with band energies, 2 runs (16 atoms, 24 k-points, bands at 6 k-points, spin-polarised): 84 to 90 s each on 16 vCPUs (AMD EPYC).", "PBEsol+U single point, 2 runs (16 atoms, 12 k-points, spin-polarised): 11 s each on 4 vCPUs (AMD EPYC).", "PBEsol+U search for the lowest filling of the orbitals (16 atoms, 12 k-points, spin-polarised, light settings): 15 s on 4 vCPUs (AMD EPYC).", "Together these used 49 vCPU-minutes."]}}